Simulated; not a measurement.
{"formula": "CuFe(PO4)2", "space_group": "P2_1/m", "property": "altermagnetism and spin splitting", "method": {"name": "r²SCAN+U (U = 3 eV on Cu and 2.5 eV on Fe)", "program": "dft", "known_error": "Its classing of a given order agreed with a second analysis for all 137 antiferromagnets in our tests, so it is as sure as the calculated order and structure."}, "notes": ["The remaining notes are on the crystal's structure and ground state.", "In our tests on oxides, the gap in r²SCAN with a U missed measured ones by 0.5 eV on average, and was about as often too wide as too narrow.", "r²SCAN+U can choose the wrong magnetic order, or give one to a crystal that really has none."], "structure": {"cell": {"a": 4.921, "b": 5.89, "c": 10.001, "beta": 95.53}, "sites": [["Cu", "2e", 0.1466, 0.25, 0.1932], ["Fe", "2e", 0.444, 0.25, 0.7071], ["P", "2e", 0.6153, 0.25, 0.3996], ["P", "2e", 0.948, 0.25, 0.8932], ["O", "2e", 0.2446, 0.25, 0.8716], ["O", "2e", 0.2989, 0.25, 0.3646], ["O", "2e", 0.6514, 0.25, 0.5522], ["O", "2e", 0.9034, 0.25, 0.0429], ["O", "4f", 0.2279, 0.556, 0.1796], ["O", "4f", 0.2623, 0.5379, 0.6607]], "relaxed_in": "r²SCAN+U (U = 3 eV on Cu and 2.5 eV on Fe)", "starting_structure": "a calculated one from the Materials Project"}, "values": {"is_altermagnet": false, "largest_spin_moment_within_a_sphere_μB": 3.98}, "ground_state": {"method": "r²SCAN+U", "program": "dft", "energy_above_hull_meV_per_atom": 90, "magnetic_order": "antiferromagnetic"}, "notes_on_the_results": {"notes": ["In the calculated order, spins are opposed in all of the Fe–Fe pairs at 4.92 Å and in half at 5.16 Å. The real crystal's pattern can be another.", "It isn't an altermagnet, since a translation takes one spin's atoms to the other's, which makes the two spins' bands the same at every k-point. None of the orders that were searched is one."]}}